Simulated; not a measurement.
{"formula": "Eu3Mg5Ge5", "space_group": "Pnma", "property": "magnetic ground state among collinear orders", "method": {"name": "r²SCAN", "program": "dft", "known_error": "On compounds whose moments are Eu's in our tests, it told rightly whether a magnet has a net moment or is an antiferromagnet in 40 of 65, gave a net moment to 25 of the 51 antiferromagnets, and gave moments to all 6 that have no magnetic order. Its competing phases and elements may have used any of our builds. Put on one zero, their energies agreed within 0.13 meV per atom in nine of ten, but about one magnetic run in fifty ended in another state."}, "notes": ["The moments are spins alone, and a site's is that within a sphere whose radius is about 0.4 of its atom's shortest bond.", "A label such as Eu1 counts that element's sites, in the structure's order.", "The polarisation is averaged over about 0.1 eV.", "Eu's filled 4f levels lie too high, and can add states of one spin at the Fermi level, so the polarisation may be far too large.", "r²SCAN puts Eu's filled 4f levels too high, which narrows the gap of a compound of divalent Eu or closes it, and its volume can be 5% too small.", "r²SCAN can choose the wrong magnetic order in a metal."], "caution": "Some of these results are doubtful; see the notes after them.", "values": {"magnetic_order": "ferromagnetic", "kind_of_order_is_decided_in_this_method": true, "net_moment_μB_per_formula_unit": 21.11, "magnetisation_T": 0.83, "site_moments_μB": {"Eu1": 6.85, "Eu2": 6.89, "Eu3": 6.82, "Ge1": -0.06, "Ge2": -0.04, "Ge3": -0.05, "Ge4": -0.03, "Ge5": -0.03}, "spin_polarisation_at_fermi_level_percent": 59, "list_of_orders": [{"order": "parallel spins", "energy_meV_per_magnetic_atom": 0}, {"order": "spins opposed in all of the Eu2–Eu3 pairs at 3.86 Å, none of the Eu1–Eu3 pairs at 4.04 Å and none at 4.28 Å", "energy_meV_per_magnetic_atom": 4.5}, {"order": "spins opposed in all of the Eu2–Eu3 pairs at 3.86 Å, all of the Eu1–Eu3 pairs at 4.04 Å and none at 4.28 Å", "energy_meV_per_magnetic_atom": 7.3}]}, "structure": {"cell": {"a": 14.447, "b": 4.484, "c": 18.326}, "sites": [["Eu", "4c", 0.0884, 0.25, 0.1546], ["Eu", "4c", 0.2907, 0.25, 0.9901], ["Eu", "4c", 0.3643, 0.25, 0.1924], ["Mg", "4c", 0.0237, 0.25, 0.439], ["Mg", "4c", 0.0531, 0.25, 0.9566], ["Mg", "4c", 0.2647, 0.25, 0.7757], ["Mg", "4c", 0.3363, 0.25, 0.372], ["Mg", "4c", 0.4623, 0.25, 0.8114], ["Ge", "4c", 0.0788, 0.25, 0.8098], ["Ge", "4c", 0.0873, 0.25, 0.5758], ["Ge", "4c", 0.1503, 0.25, 0.3278], ["Ge", "4c", 0.2558, 0.25, 0.6219], ["Ge", "4c", 0.3685, 0.25, 0.5176]], "relaxed_in": "r²SCAN", "starting_structure": "a calculated one from the Materials Project"}, "ground_state": {"method": "r²SCAN", "program": "dft", "energy_above_hull_meV_per_atom": 0}, "notes_on_the_results": {"notes": ["By their coarse meshes of k-points, the list's energies can be several meV off.", "This is the lowest state found from 24 collinear starts. The list's distances and energies, per Eu, are from rougher runs with fewer k-points, on the structure relaxed from parallel spins. With the full k-points, and relaxed only where that promised a gain, the best other state lies 4.8 meV per Eu higher. The list leaves out further states, from +8.5 up."]}}